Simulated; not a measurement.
{"formula": "NbIrTe4", "space_group": "Pmn2_1", "property": "orbital make-up of the electronic states", "method": {"name": "r²SCAN+rVV10, with Löwdin's projections of the states", "program": "our DFT code", "known_error": "In our tests on 61 crystals, our DFT code and VASP agreed within 0.05 eV on a centre and 1 point on a share nine times in ten, but another choice of orbitals often changes a share by 10 to 60% of itself, and typically moves a centre by 0.1 eV, or by 0.3 for an early metal's d and 0.7 for a metal's p."}, "notes": ["Our DFT code projects the states on free atoms' orbitals, made orthogonal by Löwdin's method, and our own script averages over energy, so counts and shares are approximate.", "A shell's centre is the mean energy of the middle 80% of its filled states, over all its element's atoms, and its marks are the means around their 10% and 90% points. Its count includes its share of the bonds, so a formally empty shell has one too.", "Energies are from the Fermi level, and states are counted down to −12 eV, or −17 for Nb 4d, Te 5s and Te 5p. A shell may have gaps between its marks, so its centre is a mean and needn't be a level. Weight in a distant band can pull a mark far out, and the centre too.", "Densities of states are of both spins, and are converged to about 5%, except beside narrow peaks and in dips. Those at the Fermi level are averaged over about 0.1 eV, so beside a steep edge they take in its tail.", "The rest of the states lies in shells that aren't named, such as most elements' outer s, or in no orbital, as between the atoms. Most metals' empty p shells aren't projected on, so their neighbours' counts and shares take in part of that weight.", "These states are calculated without spin–orbit coupling, which would split Ir 5d and Te 5p."], "structure": {"cell": {"a": 3.799, "b": 12.605, "c": 13.333}, "sites": [["Ir", "2a", 0, 0.0348, 0], ["Ir", "2a", 0, 0.2525, 0.4929], ["Nb", "2a", 0, 0.5549, 0.0047], ["Nb", "2a", 0, 0.7697, 0.4915], ["Te", "2a", 0, 0.0642, 0.3972], ["Te", "2a", 0, 0.1758, 0.8494], ["Te", "2a", 0, 0.3502, 0.1072], ["Te", "2a", 0, 0.391, 0.6468], ["Te", "2a", 0, 0.5655, 0.3916], ["Te", "2a", 0, 0.6946, 0.8563], ["Te", "2a", 0, 0.8466, 0.0949], ["Te", "2a", 0, 0.9135, 0.6365]], "relaxed_in": "r²SCAN+rVV10", "starting_structure": "a calculated one from the Materials Project"}, "values": {"filled_shells": {"Ir 5d": {"electrons_per_atom": 8.0, "centre_eV": -3.57, "lower_mark_eV": -5.7, "upper_mark_eV": -1.6}, "Nb 4d": {"electrons_per_atom": 4.3, "centre_eV": -2.87, "lower_mark_eV": -7.4, "upper_mark_eV": -0.9}, "Te 5s": {"electrons_per_atom": 1.8, "centre_eV": -11.72, "lower_mark_eV": -12.9, "upper_mark_eV": -7.3}, "Te 5p": {"electrons_per_atom": 4.1, "centre_eV": -3.44, "lower_mark_eV": -5.9, "upper_mark_eV": -1.2}}, "states_at_the_fermi_level_per_eV_per_atom": 0.17, "mean_states_per_eV_per_atom_in_ranges_from_the_fermi_level": {"−1.5 to 0 eV": 0.44, "−0.3 to 0 eV": 0.2, "0 to 0.3 eV": 0.2, "0 to 1.5 eV": 0.6}, "shares_at_the_fermi_level_percent": {"Nb 4d": 47, "Te 5p": 43, "Ir 5d": 5, "Te 5s": 1, "the rest": 4}, "states_at_the_fermi_level_per_eV_per_atom_of_its_element": {"Ir 5d": 0.046, "Nb 4d": 0.47, "Te 5s": 0.003, "Te 5p": 0.11}}, "ground_state": {"method": "r²SCAN+rVV10", "program": "our DFT code", "energy_above_hull_meV_per_atom": 0, "magnetic_order": "none"}, "notes_on_the_results": {"notes": ["Within 1.5 eV of the Fermi level the density of states, per eV and atom and averaged over about 0.1 eV, is highest (1.18) at the upper end of that range. Within 1.5 eV of the Fermi level it is lowest (0.16) at −0.05 eV."]}, "run_times": {"this_property": ["Our DFT code, r²SCAN+rVV10 single point with density of states (24 atoms, 81 k-points, 510-point k-mesh for the density of states): 5.1 min on 16 vCPUs (AMD EPYC)."]}}